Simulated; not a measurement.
{"formula": "MnGeO", "space_group": "Imm2", "property": "band gap", "method": {"name": "HSE06, without phonons or spin–orbit coupling", "program": "dft", "known_error": "In our tests HSE06 left no gap in two magnets that are measured to have one of about 1 eV or more."}, "notes": ["The calculation keeps the crystal's symmetry, so it could miss a gap that needs orbitals or charges to order, or atoms to pair.", "The remaining notes are on the crystal's structure and ground state.", "Without a U, r²SCAN can turn an insulating oxide or halide with moments into a metal.", "r²SCAN can give a metal moments that are too large, or that the real one lacks, and can choose the wrong order.", "r²SCAN's large moments on Mn made several metals' volumes over 5% too large in our tests."], "caution": "The crystal's structure or ground state is in some doubt; see the notes after the results.", "values": {"band_gap_eV": 0.0}, "structure": {"cell": {"a": 3.402, "b": 4.097, "c": 12.266}, "sites": [["Mn", "2a", 0, 0, 0], ["Mn", "2a", 0, 0, 0.3804], ["Ge", "2b", 0, 0.5, 0.1645], ["Ge", "2b", 0, 0.5, 0.6997], ["O", "2b", 0, 0.5, 0.0008], ["O", "2b", 0, 0.5, 0.4076]], "relaxed_in": "r²SCAN", "starting_structure": "a calculated one from the Alexandria database"}, "ground_state": {"method": "r²SCAN", "program": "dft", "energy_above_hull_meV_per_atom": 281, "band_gap_eV": 0.0, "magnetic_order": "antiferromagnetic"}, "notes_on_the_results": {"notes": ["The remaining notes are on the crystal's structure and ground state.", "In its magnetic order, a distortion strains the crystal by up to 1.0% and shifts atoms by up to 0.06 Å, which is averaged out in the structure that is given."]}, "run_times": {"this_property": ["HSE06 single point with band energies, 2 runs (12 atoms, 108 k-points, bands at 12 k-points, spin-polarised): 10 to 11 min each on 16 vCPUs (AMD EPYC).", "PBEsol+U single point, 2 runs (12 atoms, 16 k-points, spin-polarised): 8 s each on 4 vCPUs (AMD EPYC).", "PBEsol+U search for the lowest filling of the orbitals (12 atoms, 16 k-points, spin-polarised, light settings): 6 s on 4 vCPUs (AMD EPYC).", "Together these used 5.8 vCPU-hours."]}}